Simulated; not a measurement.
{"formula": "Cs3MnCl6", "space_group": "I4/mmm", "property": "band gap", "method": {"name": "HSE06, without phonons or spin–orbit coupling", "program": "dft", "known_error": "In our tests on 44 magnetic insulators of 3d metals, HSE06 missed the measured gap, mostly an edge of absorption, by 0.7 eV on average, and was usually too wide."}, "notes": ["Whether the gap is direct is judged in the zone of the magnetic cell, which is twice as large as the crystal's primitive cell and folds its bands.", "Excitations within a partly filled d shell can absorb light far below this gap.", "The remaining notes are on the crystal's structure and ground state.", "r²SCAN+U+rVV10 can choose the wrong magnetic order, or give one to a crystal that really has none."], "values": {"band_gap_eV": 2.54, "gap_type": "indirect", "least_direct_gap_eV": 2.6, "sizes_of_the_largest_moments_within_atomic_spheres_μB": {"Mn": 3.71}}, "structure": {"cell": {"a": 7.498, "c": 12.375}, "sites": [["Cs", "2a", 0, 0, 0], ["Cs", "4d", 0, 0.5, 0.25], ["Mn", "2b", 0, 0, 0.5], ["Cl", "4e", 0, 0, 0.2737], ["Cl", "8j", 0.198, 0.5, 0]], "relaxed_in": "r²SCAN+U+rVV10 (U = 1.7 eV on Mn)", "starting_structure": "a calculated one from the Alexandria database"}, "ground_state": {"method": "r²SCAN+U+rVV10", "program": "dft", "energy_above_hull_meV_per_atom": 77, "band_gap_eV": 1.47, "magnetic_order": "antiferromagnetic"}, "run_times": {"this_property": ["HSE06 single point with band energies (20 atoms, 16 k-points, bands at 6 k-points, spin-polarised): 60 s on 32 vCPUs (AMD EPYC)."]}}